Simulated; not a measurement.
{"formula": "PdAgAu2Sn6", "space_group": "P2_1/c", "property": "relaxed structure and formation energy", "method": {"name": "r²SCAN", "program": "dft", "known_error": "On alloys and other crystals with few anions or none in our tests, it missed measured formation enthalpies by 0.05 eV per atom and volumes by 1.5% on average. Its competing phases and elements may have used any of our builds. Put on one zero, their energies agreed within 0.13 meV per atom in nine of ten, but about one magnetic run in fifty ended in another state."}, "notes": ["A learned potential took the relaxation's first steps, and DFT finished it. No distortion of lower symmetry was looked for, except any that an order of spins or orbitals brings, so the crystal may be unstable against one.", "The values with spin–orbit coupling rest on a further run, with no atom moved. All the others leave it out.", "The hull is built from a list of measured and predicted phases of these elements, in the same method. Most of those were relaxed by a learned potential and then loosely by DFT, which in a few left the potential's cell as it was.", "In our tests the cohesive energies of 22 transition metals missed by 0.4 eV per atom on average, and a compound carries its elements' errors in proportion.", "The states at the Fermi level are averaged over about 0.1 eV.", "A label such as Sn1 counts that element's sites, in the structure's order.", "The formation energy is relative to fcc Pd (ferromagnetic in r²SCAN, unlike the real metal; the moments lower that metal by about 10 meV per Pd atom), fcc Ag, fcc Au and grey Sn.", "Our list of phases has no other structure of this formula, so none was compared.", "r²SCAN puts grey tin, the reference for Sn, about 0.1 eV per atom too far below white tin, the metal (against the real difference in Mehl et al., arXiv:2010.07168). So a metal's formation energy can be about 0.1 eV too high for each Sn atom, as our fit to measured intermetallics also finds, with a wide scatter. That changes its energy above the hull only where elemental Sn is a competing phase."], "structure": {"cell": {"a": 7.138, "b": 6.543, "c": 12.002, "beta": 124.46}, "sites": [["Pd", "2a", 0, 0, 0], ["Ag", "2d", 0.5, 0, 0.5], ["Au", "4e", 0.2118, 0.2109, 0.7361], ["Sn", "4e", 0.0697, 0.1386, 0.4151], ["Sn", "4e", 0.2492, 0.6156, 0.4016], ["Sn", "4e", 0.3959, 0.5922, 0.7394]], "relaxed_in": "r²SCAN", "before_relaxation": {"source": "a calculated one from the Alexandria database", "space_group": "P2_1/c", "cell": {"a": 7.159, "b": 6.71, "c": 11.984, "beta": 124.68}, "sites": [["Pd", "2a", 0, 0, 0], ["Ag", "2d", 0.5, 0, 0.5], ["Au", "4e", 0.2098, 0.2132, 0.7373], ["Sn", "4e", 0.0679, 0.1382, 0.4183], ["Sn", "4e", 0.2551, 0.6162, 0.4041], ["Sn", "4e", 0.3986, 0.5917, 0.7395]]}}, "values": {"formation_energy_eV_per_atom": -0.077, "energy_above_hull_meV_per_atom": 85, "cohesive_energy_eV_per_atom": 3.41, "band_gap_eV": 0.0, "states_at_fermi_level_per_eV_per_atom": 0.39, "unenhanced_sommerfeld_coefficient_mJ_per_K2_per_mol_of_atoms": 0.92, "density_g_per_cm3": 9.49, "volume_Å3_per_atom": 23.11, "magnetic_order": "none", "formation_energy_with_spin_orbit_eV_per_atom": -0.076, "band_gap_with_spin_orbit_eV": 0.0, "states_at_fermi_level_with_spin_orbit_per_eV_per_atom": 0.4, "dimensions_of_bonding": 3, "is_polar": false, "nearest_neighbours_Å": {"Pd–Sn": 2.72, "Au–Sn": 2.76, "Ag–Sn": 2.78}, "neighbours": {"Pd": "6 Sn (2 at 2.72, 2 at 2.73 and 2 at 2.74 Å) and 2 Au at 3.01 Å", "Ag": "6 Sn (2 at 2.78, 2 at 2.84 and 2 at 2.92 Å) and 2 Au at 3.24 Å", "Au": "7 Sn (6 at 2.76 to 3.01 and 1 at 3.42 Å), 1 Pd at 3.01 Å and 1 Ag at 3.24 Å", "Sn1": "1 Pd at 2.73 Å, 1 Ag at 2.78 Å, 3 Au (1 at 2.90, 1 at 3.01 and 1 at 3.42 Å) and 4 Sn at 3.14 to 3.41 Å", "Sn2": "1 Pd at 2.74 Å, 2 Au at 2.83 and 2.95 Å, 1 Ag at 2.92 Å and 4 Sn at 3.14 to 3.41 Å", "Sn3": "1 Pd at 2.72 Å, 2 Au at 2.76 and 2.81 Å, 1 Ag at 2.84 Å and 2 Sn at 3.26 and 3.29 Å"}, "lowest_mixture_of_other_formulas": [{"formula": "PdAu2Sn4", "space_group": "C2/m", "share_of_atoms": 0.7, "formation_energy_eV_per_atom": -0.231, "structure_is_from": "Alexandria"}, {"formula": "Sn", "share_of_atoms": 0.2}, {"formula": "Ag", "share_of_atoms": 0.1}], "energy_above_that_mixture_meV_per_atom": 85}, "notes_on_the_results": {"notes": ["No lower state came from starting with parallel spins."]}, "run_times": {"relaxation_and_ground_state": ["The learned potential PET-MAD, first guess at the structure, which DFT may not use (20 atoms): 16 s on 4 vCPUs (AMD EPYC).", "r²SCAN single point (20 atoms, 24 k-points, spin-polarised): 37 s on 4 vCPUs (Intel Xeon).", "r²SCAN single point, 4 runs (20 atoms): from 13 s (72 k-points, light settings) to 42 s (200 k-points) on 16 vCPUs (Intel Xeon), summing to 1.7 min.", "r²SCAN relaxation (20 atoms, 90 k-points, 5 steps): 35 s on 16 vCPUs (Intel Xeon).", "r²SCAN single point with band energies (20 atoms, 96 k-points, bands at 174 k-points): 47 s on 16 vCPUs (Intel Xeon).", "r²SCAN single point with density of states (20 atoms, 48 k-points, 384-point k-mesh for the density of states): 44 s on 16 vCPUs (Intel Xeon).", "r²SCAN+SOC single point with density of states (20 atoms, 48 k-points, 384-point k-mesh for the density of states): 2.5 min on 16 vCPUs (Intel Xeon).", "Together these used 1.8 vCPU-hours."]}}